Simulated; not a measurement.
{"title": "Later ligand exchange, on hydroxylated monoclinic ZrO₂(-111), with 4.5 bridging OH per nm²: first ZrCp(NMe₂)₃ binds at O–H and loses NMe₂ as HNMe₂; and in this step the grafted group loses NMe₂ as HNMe₂ to another O–H", "sort": "later ligand exchange", "process": "Steps of this sort occur in a precursor's half-cycle of atomic layer deposition. These molecules and this surface are one of many combinations that were calculated for comparison, and need not be a working process.", "equation": "O–H* + O–Zr(C₅H₅)(NMe₂)₂* → (O)₂Zr(C₅H₅)(NMe₂)* + HNMe₂", "notation": "A star marks what is bound to the surface. The atoms before a grafted atom count the surface's hydrogens that its ligands have taken, and it may be bonded to more. Cp is cyclopentadienyl and NMe₂ is dimethylamido.", "surface": "hydroxylated monoclinic ZrO₂(-111), with 4.5 bridging OH per nm², carrying the product of O–H* + ZrCp(NMe₂)₃ → O–Zr(C₅H₅)(NMe₂)₂* + HNMe₂. Its Zr atom is bonded to two O of the face's own", "molecules": ["ZrCp(NMe₂)₃, (cyclopentadienyl)tris(dimethylamido)zirconium", "HNMe₂, dimethylamine"], "series": [{"series": "on several surfaces: first ZrCp(NMe₂)₃ binds at X–H and loses NMe₂ as HNMe₂; and in this step the grafted group loses NMe₂ as HNMe₂ to another X–H", "what_changes": "the surface", "here": "hydroxylated monoclinic ZrO₂(-111), with 4.5 bridging OH per nm²"}, {"series": "on hydroxylated monoclinic ZrO₂(-111), with 4.5 bridging OH per nm²: first a precursor of Zr binds at O–H and loses NMe₂ as HNMe₂; and in this step the grafted group loses NMe₂ as HNMe₂ to another O–H", "what_changes": "the rest of the precursor", "here": "ZrCp(NMe₂)₃"}, {"series": "on hydroxylated monoclinic ZrO₂(-111), with 4.5 bridging OH per nm²: ZrCp(NMe₂)₃ loses one NMe₂ after another, the first as it arrives from the gas", "what_changes": "the number of ligands already lost", "here": 1}], "method": {"slab": "The slab was cut from the bulk crystal, with 3 trilayers, of which the lowest is held. Water was split on it, at places that were sought with the learned potential PET-MAD and ranked in r²SCAN+rVV10. Its back has the same ending, which is held too. The cell has r²SCAN+rVV10's own lattice constants. Every OH bridges two Zr, whereas half of those on the like face of HfO₂ are terminal, so the two differ in their sites as well as their cation. For this record DFT relaxed all but the 45 held atoms of the slab's 154 (Zr₃₇C₉H₂₈N₂O₇₈), in a periodic cell of 11.97 by 12.18 Å at 114° (1.33 nm²) that is 27.5 Å high.", "dft": "Plane-wave PAW DFT in our DFT code, with a cutoff of 540 eV (around which the plane waves fade out), the Γ point alone, Gaussian smearing of 0.01 eV and a dipole correction. Each gas is one molecule in a box, at the same cutoff. Structures were converged on r²SCAN+rVV10's own forces, to 0.03 eV/Å unless a doubt says otherwise, by our optimiser, in which a learned potential only chooses the next point. Each energy is then a single point with a search for lower electronic states, magnetic ones included. The values in HSE06-D3(BJ), rev-vdW-DF2, RPBE and ωB97M-V are such single points on r²SCAN+rVV10's structures, and not those methods' own minima or saddles. RPBE has no dispersion term, so can put a state that dispersion binds, as it does a large adsorbed molecule, far too high.", "search": "Paths were searched with the potential PET-MAD (PET-MAD-S 1.6, learned from r²SCAN without spin), with D3(BJ) added. From 16 choices of reacting atoms it relaxed 224 poses with the bonds half made, tried to climb from 32 of them to saddles, and drove the bonds from 20 other starts, and found 31 paths, repeats included. The choices were of these sorts: at an OH bonded to two Zr, with that group's own hydrogen; at an O atom bonded to three Zr, with the proton of a neighbour, an OH bonded to two Zr; with the proton of an OH bonded to two Zr, the Zr keeping the bonds that it has. A second learned potential made 170 further searches for saddles. 4 of the lowest paths were then tried in DFT. The record gives one that runs downhill from the gas if there is one, and otherwise the lowest, preferring those without side reactions. Each saddle has a negative curvature in DFT, and was followed down on both sides. A lower path, or another reaction altogether, may exist.", "zero_point_terms": "They are harmonic, from the vibrations of 15 atoms at and around the reacting bonds, with all the others held. Each is for r²SCAN+rVV10's own states, and needn't suit a method whose value is between others.", "warnings": "The optimiser's points go through the program's interface for dynamics, which can warn of a trajectory's energy whenever the search jumps to an unrelated structure. A real change of electronic state at a given structure shows against its single point, and is then listed as a doubt."}, "known_errors": ["This sort of step missed our check against measurements. Against 4 measured apparent activation energies, of silanes with silica's OH and of water with Al–CH₃, with zero-point terms added, r²SCAN+rVV10 was off by 0.27 eV on average (31% of their mean size), and too low in 2. On the same structures the error was 0.26 eV (30%) in HSE06-D3(BJ), 0.28 eV (33%) in rev-vdW-DF2, 0.48 eV (56%) in RPBE. Of 5 differences over 0.3 eV between those cases, r²SCAN+rVV10 had the right sign in 3, and was off by 0.45 eV (55%) on average. One reference was measured in supercritical CO₂, and one is our slope through two measured rates. No barrier of a metal precursor, or on a nitride, was checked. As a rough test of energies, one molecule's ligand exchanges in r²SCAN+rVV10 released this share of a whole cycle's measured heat, which includes the film's condensation: 72% for Al₂O₃.", "In 97 random steps of this kind, searched with one potential, a second search with twice the tries found a path more than 0.1 eV lower, or one with no barrier, in 16, where barriers averaged 0.9 eV. Three slower ones hadn't ended, and neither search can find a mechanism that wasn't among its routes.", "On our structures, mostly of non-metals, VASP's single points repeated 133 of r²SCAN+rVV10's barriers to 0.008 eV on average (1% of their mean size), and 159 reaction energies to 0.012 eV (1%). A finer k-mesh moved such values by under 0.01 eV on average (under 1%), and by 0.17 eV at most.", "Energies are electronic ones, extrapolated to no smearing, with no zero-point, thermal or entropy terms and no spin–orbit coupling. They hold for this slab and coverage, and the slab's size wasn't varied for this case."], "doubts": ["Some of these results are doubtful; see the notes after them."], "reacting_bonds": {"site_and_mechanism": "at an OH bonded to two Zr, with that group's own hydrogen", "bonds_to_form": ["H123–N138", "Zr126–O117"], "bonds_to_break": ["O117–H123"], "bonds_free_to_break_or_stay": ["Zr100–N138", "Zr126–N138"]}, "outcome": "One saddle was found on the path.", "values": [{"quantity": "barrier", "definition": "The energy of the saddle less that of the surface before the step. The path itself starts 0.66 eV above the latter, and no barrier between those two was calculated.", "eV": {"r²SCAN+rVV10": 0.83, "HSE06-D3(BJ)": 0.76, "rev-vdW-DF2": 0.69, "RPBE": 0.31, "ωB97M-V": 0.95}, "agreement": "The slab's 4 methods with dispersion span 0.26 eV, or 31% of r²SCAN+rVV10's value.", "zero_point_term_to_add_eV": {"r²SCAN+rVV10": -0.12}}, {"quantity": "reverse barrier", "definition": "The energy of the saddle less that of the path's end.", "eV": {"r²SCAN+rVV10": 0.67, "HSE06-D3(BJ)": 0.65, "rev-vdW-DF2": 0.66, "RPBE": 0.74, "ωB97M-V": 0.8}, "agreement": "The slab's 4 methods with dispersion span 0.15 eV, or 22% of r²SCAN+rVV10's value.", "zero_point_term_to_add_eV": {"r²SCAN+rVV10": -0.17}}, {"quantity": "reaction energy", "definition": "The energy of the products apart less that of the surface before the step. It's negative where the step releases energy. The surface after was relaxed from this path's end, and may not be in its lowest form.", "eV": {"r²SCAN+rVV10": 0.66, "HSE06-D3(BJ)": 0.62, "rev-vdW-DF2": 0.43, "RPBE": -0.9, "ωB97M-V": 0.74}, "agreement": "The slab's 4 methods with dispersion agree on the sign, and span 0.31 eV, or 47% of r²SCAN+rVV10's value. RPBE, without dispersion, has the opposite sign to r²SCAN+rVV10.", "zero_point_term_to_add_eV": {"r²SCAN+rVV10": -0.05}}, {"quantity": "reaction energy before anything leaves", "definition": "The energy of the path's end less that of the surface before the step.", "eV": {"r²SCAN+rVV10": 0.16, "HSE06-D3(BJ)": 0.11, "rev-vdW-DF2": 0.03, "RPBE": -0.43, "ωB97M-V": 0.14}, "agreement": "The slab's 4 methods with dispersion agree on the sign, and span 0.13 eV, or 81% of r²SCAN+rVV10's value. RPBE, without dispersion, has the opposite sign to r²SCAN+rVV10.", "zero_point_term_to_add_eV": {"r²SCAN+rVV10": 0.05}}, {"quantity": "desorption energy of what leaves", "definition": "The energy of the products apart less that of the path's end. It includes the surface's relaxation afterwards, and no barrier to it was searched for.", "eV": {"r²SCAN+rVV10": 0.51, "HSE06-D3(BJ)": 0.5, "rev-vdW-DF2": 0.4, "RPBE": -0.47, "ωB97M-V": 0.6}, "agreement": "The slab's 4 methods with dispersion agree on the sign, and span 0.20 eV, or 39% of r²SCAN+rVV10's value. RPBE, without dispersion, has the opposite sign to r²SCAN+rVV10.", "zero_point_term_to_add_eV": {"r²SCAN+rVV10": -0.1}}], "rate_constants": {"about": "log₁₀ of rates in s⁻¹ over one saddle at one site, by harmonic transition-state theory. Each takes its method's energies, and r²SCAN+rVV10's quantum vibrations of the atoms that the zero-point terms cover, with those under 50 cm⁻¹ raised to that. The spread is that of the methods with dispersion. It isn't the whole error, since tunnelling, other paths, anharmonic motion and the other atoms' entropy are left out. None is given where a barrier is too low for the theory, or from a molecule that the method binds by under 3kT. They haven't been checked against measurements, and aren't rates of growth or etching.", "tables": [{"of": "From the surface before the step over the saddle.", "rates": [{"celsius": 100, "log10_per_second": {"r²SCAN+rVV10": 3.5, "HSE06-D3(BJ)": 4.3, "rev-vdW-DF2": 5.3, "RPBE": 10.5, "ωB97M-V": 1.9}, "spread_in_decades": 3.4}, {"celsius": 200, "log10_per_second": {"r²SCAN+rVV10": 5.5, "HSE06-D3(BJ)": 6.2, "rev-vdW-DF2": 7.0, "RPBE": 11.1, "ωB97M-V": 4.3}, "spread_in_decades": 2.7}, {"celsius": 300, "log10_per_second": {"r²SCAN+rVV10": 6.9, "HSE06-D3(BJ)": 7.4, "rev-vdW-DF2": 8.1, "RPBE": 11.4, "ωB97M-V": 5.8}, "spread_in_decades": 2.3}, {"celsius": 400, "log10_per_second": {"r²SCAN+rVV10": 7.8, "HSE06-D3(BJ)": 8.3, "rev-vdW-DF2": 8.8, "RPBE": 11.7, "ωB97M-V": 6.9}, "spread_in_decades": 1.9}]}, {"of": "Backwards from the path's end over the saddle. The molecule can desorb instead, so this doesn't rank gases by how readily they react.", "rates": [{"celsius": 100, "log10_per_second": {"r²SCAN+rVV10": 5.6, "HSE06-D3(BJ)": 5.9, "rev-vdW-DF2": 5.8, "RPBE": null, "ωB97M-V": 3.8}, "spread_in_decades": 2.1}, {"celsius": 200, "log10_per_second": {"r²SCAN+rVV10": 7.1, "HSE06-D3(BJ)": 7.3, "rev-vdW-DF2": 7.2, "RPBE": null, "ωB97M-V": 5.7}, "spread_in_decades": 1.6}, {"celsius": 300, "log10_per_second": {"r²SCAN+rVV10": 8.0, "HSE06-D3(BJ)": 8.2, "rev-vdW-DF2": 8.2, "RPBE": null, "ωB97M-V": 6.9}, "spread_in_decades": 1.3}, {"celsius": 400, "log10_per_second": {"r²SCAN+rVV10": 8.7, "HSE06-D3(BJ)": 8.9, "rev-vdW-DF2": 8.8, "RPBE": null, "ωB97M-V": 7.7}, "spread_in_decades": 1.2}]}]}, "notes": ["A separate search over sites and conformers found no product of this equation alone that lies more than 0.05 eV below this path's."], "states": {"about": "All of these are r²SCAN+rVV10's, unless a key names another method. An atom's number is its place in the cell, and a bonded neighbour is any atom within about 1.3 times the sum of the covalent radii, which at a saddle can be a mere contact. Energies count from the surface before the step, with any arriving gas far away. An imaginary wavenumber is from DFT's curvature along a direction that the optimiser's model gave, so its size is a lower limit. A slab's gap and edges are those of the whole thin slab at its k-points, surface states and underside included, so they aren't the material's own. Where a molecule has no bound empty level, its LUMO is a state of its box. The dipole is the whole cell's, and is positive where its positive end is on top.", "in_order": [{"state": "the surface before the step", "is": "a minimum", "energy_eV": 0.0, "lengths_Å": {"H123–N138": 4.62, "Zr126–O117": 3.9, "O117–H123": 0.96, "Zr100–N138": 2.42, "Zr126–N138": 2.24}, "bonded_neighbours_Å": {"Zr100": "O113 2.08, O94 2.09, O79 2.11, O109 2.19, O107 2.22, O89 2.30, N138 2.42", "O117": "H123 0.96, Zr91 2.16, Zr103 2.23", "H123": "O117 0.96", "Zr126": "O119 1.93, O107 2.21, N138 2.24, N147 2.27, C129 2.60, C130 2.60, C128 2.60, C131 2.61, C127 2.63, C137 2.86", "N138": "C139 1.46, C137 1.47, Zr126 2.24, Zr100 2.42"}, "bader_charges_e": {"Zr100": 2.67, "O117": -1.27, "H123": 0.57, "Zr126": 2.38, "N138": -1.25}, "gap_eV": {"r²SCAN+rVV10": 3.81, "HSE06-D3(BJ)": 4.78}, "band_edges_from_the_vacuum_eV": {"r²SCAN+rVV10": {"highest_filled": -5.74, "lowest_empty": -1.93}, "HSE06-D3(BJ)": {"highest_filled": -6.28, "lowest_empty": -1.5}}, "dipole_e_Å": 0.14}, {"state": "the path's start", "is": "a minimum", "energy_eV": 0.66, "lengths_Å": {"H123–N138": 2.07, "Zr126–O117": 3.11, "O117–H123": 0.98, "Zr100–N138": 4.59, "Zr126–N138": 2.13}, "other_bonds_since_the_reactants": "Zr103–O119 formed, and Zr97–O107 and Zr103–O107 parted"}, {"state": "the saddle", "is": "a saddle", "energy_eV": 0.83, "lengths_Å": {"H123–N138": 1.4, "Zr126–O117": 2.95, "O117–H123": 1.19, "Zr100–N138": 4.46, "Zr126–N138": 2.23}, "angles_deg": {"O117–H123–N138": 165, "Zr100–N138–H123": 64, "Zr126–N138–H123": 83, "H123–O117–Zr126": 55, "N138–Zr126–O117": 57}, "imaginary_wavenumber_per_cm": 970, "bonded_neighbours_Å": {"Zr100": "O107 1.97, O113 2.07, O109 2.07, O94 2.08, O79 2.14, O89 2.30", "O117": "H123 1.19, Zr91 2.11, Zr103 2.20", "H123": "O117 1.19", "Zr126": "O107 1.94, O119 2.09, N138 2.23, N147 2.34, C130 2.56, C131 2.56, C127 2.56, C129 2.58, C128 2.60", "N138": "C137 1.46, C139 1.46, Zr126 2.23"}, "bader_charges_e": {"Zr100": 2.66, "O117": -1.31, "H123": 0.56, "Zr126": 2.45, "N138": -1.21}, "gap_eV": {"r²SCAN+rVV10": 3.34, "HSE06-D3(BJ)": 4.35}, "dipole_e_Å": 0.13, "other_bonds_since_the_reactants": "Zr103–O119 formed, and Zr97–O107 and Zr103–O107 parted"}, {"state": "the path's end", "is": "a minimum", "energy_eV": 0.16, "lengths_Å": {"H123–N138": 1.02, "Zr126–O117": 2.47, "O117–H123": 2.35, "Zr100–N138": 4.79, "Zr126–N138": 2.45}, "bonded_neighbours_Å": {"Zr100": "O107 1.98, O109 2.07, O113 2.08, O94 2.09, O79 2.15, O89 2.29", "O117": "Zr91 2.07, Zr103 2.13, Zr126 2.47", "H123": "N138 1.02", "Zr126": "O107 1.94, O119 2.07, O117 2.47, N147 2.31, N138 2.45, C130 2.58, C129 2.59, C131 2.60, C127 2.60, C128 2.62", "N138": "H123 1.02, C137 1.47, C139 1.48, Zr126 2.45"}, "bader_charges_e": {"Zr100": 2.66, "O117": -1.31, "H123": 0.39, "Zr126": 2.48, "N138": -1.11}, "gap_eV": {"r²SCAN+rVV10": 3.38, "HSE06-D3(BJ)": 4.38}, "dipole_e_Å": 0.43, "other_bonds_since_the_reactants": "Zr103–O119 formed, and Zr97–O107, Zr103–O107 and Zr126–C137 parted"}, {"state": "the surface after the step", "is": "a minimum", "lengths_Å": {"Zr126–O117": 2.0}, "bonded_neighbours_Å": {"Zr100": "O107 2.04, O113 2.10, O94 2.12, O109 2.13, O79 2.19, O89 2.26, O119 2.39", "O117": "Zr126 2.00, Zr91 2.11, Zr103 2.25", "Zr126": "O107 1.95, O117 2.00, O119 2.53, N147 2.23, C131 2.54, C130 2.55, C129 2.56, C128 2.58, C127 2.58"}, "bader_charges_e": {"Zr100": 2.68, "O117": -1.3, "Zr126": 2.43}, "gap_eV": {"r²SCAN+rVV10": 3.61, "HSE06-D3(BJ)": 4.52}, "band_edges_from_the_vacuum_eV": {"r²SCAN+rVV10": {"highest_filled": -5.82, "lowest_empty": -2.21}, "HSE06-D3(BJ)": {"highest_filled": -6.33, "lowest_empty": -1.81}}, "dipole_e_Å": -0.07, "other_bonds_since_the_reactants": "Zr100–O119 and Zr103–O119 formed, and Zr97–O107, Zr103–O107, Zr105–O118 and O119–Zr126 parted"}, {"state": "the leaving gas", "is": "a molecule of C₂H₇N", "lengths_Å": {"H123–N138": 1.01}, "bonded_neighbours_Å": {"H123": "N138 1.01", "N138": "H123 1.01, C137 1.45, C139 1.45"}, "bader_charges_e": {"H123": 0.34, "N138": -1.03}, "homo_lumo_gap_eV": {"r²SCAN+rVV10": 5.14, "HSE06-D3(BJ)": 5.59}}]}, "structures": {"about": "Positions in Å of the reacting groups and the atoms that hold them, with the vacuum along +z. The slab is periodic in its plane, so two bonded atoms may be printed a cell apart. The minima and saddles are r²SCAN+rVV10's.", "the path's start": "O79 5.21 10.27 12.46; O89 3.29 11.24 13.83; Zr91 8.46 12.87 14.04; O94 7.24 11.23 14.19; Zr100 5.33 10.50 14.60; Zr103 5.68 14.83 14.87; O107 5.34 11.23 16.43; O109 6.52 8.81 14.83; O113 3.96 9.01 15.11; O117 7.32 13.59 15.71; H123 7.40 13.33 16.65; Zr126 4.91 12.79 17.50; C137 7.04 13.22 19.70; N138 6.79 12.51 18.45; C139 7.48 11.23 18.51; H140 6.82 12.58 20.57; H141 8.09 13.53 19.79; H142 6.43 14.11 19.78; H143 8.57 11.36 18.61; H144 7.17 10.63 19.38; H145 7.27 10.64 17.61", "the saddle": "O79 5.21 10.26 12.46; O89 3.30 11.26 13.84; Zr91 8.41 12.90 14.11; O94 7.24 11.22 14.21; Zr100 5.33 10.48 14.58; Zr103 5.72 14.84 14.87; O107 5.26 11.27 16.39; O109 6.53 8.81 14.85; O113 3.97 9.01 15.10; O117 7.26 13.54 15.76; H123 7.31 13.16 16.87; Zr126 4.92 12.87 17.43; C137 7.46 13.31 19.33; N138 7.02 12.61 18.13; C139 7.50 11.23 18.24; H140 7.28 12.70 20.22; H141 8.53 13.54 19.30; H142 6.92 14.25 19.47; H143 8.59 11.21 18.40; H144 7.05 10.73 19.11; H145 7.25 10.65 17.36", "the path's end": "O79 5.19 10.24 12.44; O89 3.30 11.26 13.85; Zr91 8.35 12.92 14.14; O94 7.22 11.22 14.06; Zr100 5.34 10.49 14.58; Zr103 5.75 14.85 14.82; O107 5.58 11.16 16.42; O109 6.52 8.81 14.79; O113 3.96 9.03 15.12; O117 7.08 13.44 15.68; H123 7.94 12.78 17.78; Zr126 5.27 12.88 17.27; C137 7.64 13.05 19.78; N138 7.34 12.38 18.50; C139 7.65 10.94 18.62; H140 7.03 12.61 20.56; H141 8.69 12.92 20.05; H142 7.41 14.11 19.71; H143 8.71 10.78 18.83; H144 7.07 10.53 19.45; H145 7.36 10.42 17.71"}, "notes_on_the_results": {"doubts": ["The path's start lies 0.66 eV above the surface before the step. No path up to it was converged, so a higher saddle may lie there.", "The step draws O119 and O117, which are to hold Zr126, from 5.2 to 2.9 Å apart. Its energies include any strain of that, and may be far lower at a closer pair."]}, "run_times": ["search for the lowest product with the learned potential PET-MAD and D3(BJ), 2 runs (154 to 164 atoms): 636 to 847 s each on 16 vCPUs (AMD EPYC, Intel Xeon).", "first guesses at the step's saddles with the learned potential PET-MAD and D3(BJ), 2 runs (154 to 164 atoms): 663 to 680 s each on 16 vCPUs (AMD EPYC, Intel Xeon).", "relaxations with a learned potential, and not DFT, 2 runs (144 to 154 atoms): 22 to 50 s each on one shared H100.", "checks of the proposed structures with the learned potential PET-MAD and D3(BJ), 3 runs (154 to 164 atoms): 65 to 190 s each on 8 vCPUs (AMD EPYC, Intel Xeon).", "r²SCAN+rVV10 relaxation in our DFT code, with the learned potential PET-MAD choosing the steps, 11 runs (126 to 154 atoms): 38 to 328 s each on 16 vCPUs (AMD EPYC).", "r²SCAN+rVV10 single point in our DFT code, with a search for lower electronic states, 16 runs (126 to 154 atoms): 76 to 507 s each on 16 vCPUs (AMD EPYC).", "r²SCAN+rVV10 relaxation of a molecule in our DFT code, with the learned potential PET-MAD choosing the steps (38 atoms): 38 s on 16 vCPUs (AMD EPYC).", "r²SCAN+rVV10 single point of a molecule in our DFT code, with a search for lower electronic states (38 atoms): 39 s on 16 vCPUs (AMD EPYC).", "search for the step's paths with the learned potential PET-MAD and D3(BJ) (154 atoms): 5,726 s on 16 vCPUs (AMD EPYC).", "searches for saddles and their ends with a learned potential, and not DFT, 3 runs (154 atoms): 35 to 339 s each on one shared H100.", "turning groups about their bonds, with no energies: 2 s on 4 vCPUs (AMD EPYC).", "r²SCAN+rVV10 search for saddles and their ends in our DFT code, with the learned potential PET-MAD choosing the steps (154 atoms): 1,142 s on 16 vCPUs (AMD EPYC).", "r²SCAN+rVV10 relaxation of a molecule in our DFT code, with the learned potential PET-MAD choosing the steps, 2 runs (10 atoms): 29 to 43 s each on 8 vCPUs (AMD EPYC).", "r²SCAN+rVV10 single point of a molecule in our DFT code, with a search for lower electronic states, 2 runs (10 atoms): 22 to 34 s each on 8 vCPUs (AMD EPYC).", "rev-vdW-DF2 single point of a molecule in our DFT code, with a search for lower electronic states (10 atoms): 20 s on 8 vCPUs (AMD EPYC).", "RPBE single point of a molecule in our DFT code, with a search for lower electronic states (10 atoms): 12 s on 8 vCPUs (AMD EPYC).", "HSE06-D3(BJ) single point of a molecule in our DFT code, with a search for lower electronic states (10 atoms): 16 s on 8 vCPUs (AMD EPYC).", "ωB97M-V single point of a molecule in our DFT code, with a search for lower electronic states (10 atoms): 60 s on 8 vCPUs (AMD EPYC).", "rev-vdW-DF2 single point in our DFT code, with a search for lower electronic states (154 atoms): 68 s on 16 vCPUs (AMD EPYC).", "RPBE single point in our DFT code, with a search for lower electronic states (154 atoms): 55 s on 16 vCPUs (AMD EPYC).", "HSE06-D3(BJ) single point in our DFT code, with a search for lower electronic states (154 atoms): 18 s on one H200.", "ωB97M-V single point in our DFT code, with a search for lower electronic states (154 atoms): 45 s on one H200.", "rev-vdW-DF2 single points on 3 structures in our DFT code, with a search for lower electronic states (154 atoms): 189 s on 16 vCPUs (AMD EPYC).", "RPBE single points on 3 structures in our DFT code, with a search for lower electronic states (154 atoms): 164 s on 16 vCPUs (AMD EPYC).", "HSE06-D3(BJ) single points on 3 structures in our DFT code, with a search for lower electronic states (154 atoms): 55 s on one H200.", "ωB97M-V single points on 3 structures in our DFT code, with a search for lower electronic states (154 atoms): 114 s on one H200.", "r²SCAN+rVV10 force constants by finite differences in our DFT code, 4 runs (144 to 154 atoms): 308 to 1,063 s each on 16 vCPUs (AMD EPYC).", "r²SCAN+rVV10 force constants by finite differences in our DFT code (10 atoms): 244 s on 8 vCPUs (Intel Xeon)."]}